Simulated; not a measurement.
{"formula": "BaB2S4", "space_group": "R-3c", "property": "electronic permittivity and Born charges", "method": {"name": "HSE06 perturbation theory, with the ions held, on the structure from r²SCAN+rVV10", "program": "dft", "known_error": "In our tests of HSE06 on 19 crystals without moments, the electronic permittivity was typically 2% from the measured one, and at worst 35% too low."}, "notes": ["The indices and the reflectance, at normal incidence, hold well below the gap and above the vibrations, and the polarisability is by Clausius and Mossotti's relation. A single permittivity is a mean over directions, and the single index and the reflectance follow from the mean electronic permittivity. The principal indices are listed lowest first, and the birefringence is their spread.", "Tensors have x along a and y in the plane of a and b, and a Born tensor is that of the atom at its site's listed position, with a row for each direction of the field. An element's sites are numbered in the structure's order.", "The structure's stability wasn't tested in HSE06.", "The remaining notes are on the crystal's structure and ground state.", "The gap in r²SCAN+rVV10 is typically 20 to 30% too narrow, by our tests."], "caution": "The crystal's structure or ground state is in some doubt; see the notes after the results.", "values": {"electronic_permittivity": 4.04, "refractive_index": 2.01, "principal_refractive_indices": [1.745, 2.131, 2.131], "birefringence": 0.386, "reflectance_below_the_gap": 0.113, "electronic_polarisability_Å3_per_formula_unit": 20.2, "electronic_permittivity_tensor": [[4.54, 0, 0], [0, 4.54, 0], [0, 0, 3.04]], "born_charges_e": [{"site": "Ba1", "mean": 2.74, "tensor": [[2.54, 0, 0], [0, 2.54, 0], [0, 0, 3.14]]}, {"site": "Ba2", "mean": 2.79, "tensor": [[3.12, -0.01, 0], [0.01, 3.12, 0], [0, 0, 2.14]]}, {"site": "B", "mean": 1.56, "tensor": [[1.99, -0.25, -0.05], [-0.38, 2.54, 0.16], [-0.03, 0.12, 0.14]]}, {"site": "S1", "mean": -1.12, "tensor": [[-1.96, -0.51, 0.02], [-0.47, -1.16, 0.03], [0.04, 0, -0.25]]}, {"site": "S2", "mean": -1.82, "tensor": [[-2.7, 0.34, -0.15], [0.31, -1.64, -0.1], [-0.03, -0.21, -1.13]]}]}, "structure": {"cell": {"a": 8.822, "c": 44.863}, "sites": [["Ba", "6a", 0, 0, 0.25], ["Ba", "12c", 0, 0, 0.1506], ["B", "36f", 0.0314, 0.2129, 0.4597], ["S", "36f", 0.0332, 0.2269, 0.5422], ["S", "36f", 0.0374, 0.2796, 0.7971]], "relaxed_in": "r²SCAN+rVV10", "starting_structure": "a calculated one from the Open Quantum Materials Database"}, "ground_state": {"method": "r²SCAN+rVV10", "program": "dft", "energy_above_hull_meV_per_atom": 32, "magnetic_order": "none"}, "notes_on_the_results": {"notes": ["The remaining notes are on the crystal's structure and ground state.", "The crystal lies 32 meV per atom above another structure of this formula, a measured one (COD 1510637) in space group Cc."]}, "run_times": {"this_property": ["HSE06 single point (42 atoms, 4 k-points): 35 s on 16 vCPUs (Intel Xeon).", "HSE06 DFPT permittivity and Born charges with their ground state (42 atoms, 4 k-points, further k-points of its own for the field's response): 91 s on 32 vCPUs (Intel Xeon).", "Together these used 58 vCPU-minutes."]}}